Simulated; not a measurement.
{"formula": "Rb2MgI2Cl2", "space_group": "I4/mmm", "property": "relaxed structure and formation energy", "method": {"name": "r²SCAN+rVV10", "program": "dft"}, "notes": ["A learned potential took the relaxation's first steps, and DFT finished it. No distortion of lower symmetry was looked for, except any that an order of spins or orbitals brings, so the crystal may be unstable against one.", "The values with spin–orbit coupling rest on a further run, with no atom moved. All the others leave it out.", "The hull is built from a list of measured and predicted phases of these elements, in the same method. Most of those were relaxed by a learned potential and then loosely by DFT, which in a few left the potential's cell as it was.", "The formation energy is relative to bcc Rb, hcp Mg, solid I₂ and Cl₂ molecules.", "Our list of phases has no other structure of this formula, so none was compared.", "The gap of a halide in r²SCAN+rVV10 is typically 25 to 35% too narrow, by our tests.", "With spin–orbit coupling a gap in r²SCAN+rVV10 is usually too narrow, so it needn't be nearer the real one than the gap without."], "structure": {"cell": {"a": 5.091, "c": 17.824}, "sites": [["Rb", "4e", 0, 0, 0.3701], ["Mg", "2a", 0, 0, 0], ["I", "4e", 0, 0, 0.1637], ["Cl", "4c", 0, 0.5, 0]], "relaxed_in": "r²SCAN+rVV10", "before_relaxation": {"source": "a calculated one from the Alexandria database", "space_group": "I4/mmm", "cell": {"a": 5.197, "c": 18.386}, "sites": [["Rb", "4e", 0, 0, 0.3697], ["Mg", "2a", 0, 0, 0], ["I", "4e", 0, 0, 0.1598], ["Cl", "4c", 0, 0.5, 0]]}}, "values": {"formation_energy_eV_per_atom": -1.944, "energy_above_hull_meV_per_atom": 0, "cohesive_energy_eV_per_atom": 3.23, "band_gap_eV": 4.25, "gap_is_direct": true, "least_direct_gap_eV": 4.25, "density_g_per_cm3": 3.74, "volume_Å3_per_atom": 33.0, "magnetic_order": "none", "formation_energy_with_spin_orbit_eV_per_atom": -1.936, "band_gap_with_spin_orbit_eV": 3.94, "least_direct_gap_with_spin_orbit_eV": 3.94, "dimensions_of_bonding": 3, "is_polar": false, "nearest_neighbours_Å": {"Mg–Cl": 2.55, "Mg–I": 2.92, "Rb–Cl": 3.44}, "neighbours": {"Rb": "4 Cl at 3.44 Å and 5 I (4 at 3.65 and 1 at 3.68 Å)", "Mg": "4 Cl at 2.55 Å and 2 I at 2.92 Å [MgCl₄I₂ octahedron]", "I": "1 Mg at 2.92 Å and 5 Rb (4 at 3.65 and 1 at 3.68 Å)", "Cl": "2 Mg at 2.55 Å (180° apart) and 4 Rb at 3.44 Å"}, "lowest_mixture_of_other_formulas": [{"formula": "RbI", "space_group": "Fm-3m", "share_of_atoms": 0.571, "formation_energy_eV_per_atom": -1.71, "structure_is_from": "the Materials Project"}, {"formula": "MgCl2", "space_group": "R-3m", "share_of_atoms": 0.429, "formation_energy_eV_per_atom": -2.229, "structure_is_from": "the Materials Project"}], "energy_above_that_mixture_meV_per_atom": -11}, "notes_on_the_results": {"notes": ["Through its 2 I and 4 Cl, Mg shares corners with 4 Mg (Mg–Cl–Mg 180°). That count leaves out Rb.", "The relaxed crystal is itself among the listed phases, one from Alexandria.", "No moments survive from a start with parallel spins.", "The band gap is direct, at Γ."], "on_the_method": {"known_error": "On compounds with a large volume per atom in our tests, it missed measured formation enthalpies by 0.06 eV per atom and volumes by 1.7% on average. Its competing phases and elements may have used any of our builds. Put on one zero, their energies agreed within 0.13 meV per atom in nine of ten, but about one magnetic run in fifty ended in another state."}}, "run_times": {"relaxation_and_ground_state": ["The learned potential PET-MAD, first guess at the structure, which DFT may not use (7 atoms): 8 s on 4 vCPUs (AMD EPYC).", "r²SCAN+rVV10 single point, 3 runs (7 atoms): from 6 s (32 k-points) to 16 s (200 k-points) on 4 vCPUs (Intel Xeon), summing to 34 s.", "r²SCAN+rVV10 relaxation (7 atoms, 75 k-points, 5 steps): 22 s on 4 vCPUs (Intel Xeon).", "r²SCAN+rVV10 single point with band energies, 2 runs (7 atoms, 75 k-points): 6 s (bands at 3 k-points) and 19 s (bands at 49 k-points) on 4 vCPUs (Intel Xeon).", "r²SCAN+rVV10+SOC single point with band energies (7 atoms, 32 k-points, bands at 8 k-points): 12 s on 4 vCPUs (Intel Xeon).", "r²SCAN+rVV10+SOC single point with band energies (7 atoms, 32 k-points, with a search for the band edges over many further k-points): 14 s on 16 vCPUs (Intel Xeon).", "Together these used 10 vCPU-minutes."]}}